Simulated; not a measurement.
{"formula": "Ba2Ca2P2O", "space_group": "I4/mmm", "property": "Seebeck coefficient against doping and temperature", "of": {"carriers": "electrons"}, "method": {"name": "Boltzmann equation at a constant relaxation time, on HSE06's bands with spin–orbit coupling, as our own script fitted them to its levels and r²SCAN's", "program": "The DFT code and BoltzTraP2 26.3.1", "known_error": "In our tests on 16 doped crystals with gaps under 1 eV in r²SCAN, it missed 66 measured coefficients by 20 μV/K in the median, and nine in ten by under 70. Our checks add no k-points between the lines that a note describes, so a value can occasionally be off by several times what they show, above all where many bands cross near an edge, as in a supercell."}, "notes": ["Each mass is that of one parabolic band with as many electrons and the same conductivity or Seebeck coefficient.", "The values without an axis are for grains of all orientations side by side.", "While one sign of carrier conducts, the coefficient depends on how the relaxation time changes with energy, and not on its length. The second set of values has scattering in proportion to the density of states, which in doped crystals missed measurements by more, nearly always falling short, and sometimes had the wrong sign.", "The highest power factor is sought among the dopings of 10¹⁷ to 10²¹ per cm³ that give the coefficient the carriers' own sign, and leave the Fermi level within 0.5 eV of the gap.", "Doping only moves the Fermi level in the static crystal's bands, which is crude at 10²¹ per cm³. Phonon drag and polarons are left out, and whether the crystal can be so doped or so heated isn't calculated."], "caution": "Some of these results are doubtful; see the notes after them.", "structure": {"cell": {"a": 4.629, "c": 16.609}, "sites": [["Ba", "4e", 0, 0, 0.1706], ["Ca", "4c", 0, 0.5, 0], ["P", "4e", 0, 0, 0.3759], ["O", "2a", 0, 0, 0]], "relaxed_in": "r²SCAN+rVV10", "starting_structure": "a calculated one, made by putting other elements into a structure from the Materials Project or the Crystallography Open Database and relaxing it with the learned potential PET-OMat"}, "values": {"net_doping_per_cm3": [1e+18, 1e+19, 1e+20, 1e+21], "seebeck_coefficient_microvolt_per_K": {"300 K": [-360, -175, -54, null], "600 K": [-455, -262, -104, null], "900 K": [-511, -318, -144, null]}, "seebeck_coefficient_with_scattering_by_density_of_states_microvolt_per_K": {"300 K": [-310, -129, -20, null], "600 K": [-396, -204, -50, null], "900 K": [-448, -254, -84, null]}, "seebeck_coefficient_by_axis_microvolt_per_K": {"a": {"300 K": [-360, -175, -55, null], "600 K": [-456, -263, -106, null], "900 K": [-514, -321, -147, null]}, "c": {"300 K": [-360, -174, -42, null], "600 K": [-442, -247, -67, null], "900 K": [-477, -282, -86, null]}}, "conductivity_over_relaxation_time_1e18_per_ohm_m_s": {"300 K": [0.096, 0.93, 7.7, null], "600 K": [0.086, 0.84, 7.2, null], "900 K": [0.077, 0.76, 6.7, null]}, "conductivity_over_relaxation_time_by_axis_1e18_per_ohm_m_s": {"a": {"300 K": [0.13, 1.3, 11, null], "600 K": [0.12, 1.2, 10, null], "900 K": [0.11, 1.1, 9.5, null]}, "c": {"300 K": [0.024, 0.23, 1.8, null], "600 K": [0.021, 0.2, 1.5, null], "900 K": [0.017, 0.16, 1.2, null]}}, "undoped_seebeck_coefficient_microvolt_per_K": {"600 K": -180, "900 K": -167}, "undoped_seebeck_coefficient_with_scattering_by_density_of_states_microvolt_per_K": {"600 K": -495, "900 K": -419}, "undoped_seebeck_coefficient_by_axis_microvolt_per_K": {"a": {"600 K": -178, "900 K": -168}, "c": {"600 K": -207, "900 K": -154}}, "undoped_conductivity_over_relaxation_time_1e18_per_ohm_m_s": {"600 K": 8.5e-05, "900 K": 0.0056}, "undoped_conductivity_over_relaxation_time_by_axis_1e18_per_ohm_m_s": {"a": {"600 K": 0.00012, "900 K": 0.0078}, "c": {"600 K": 2e-05, "900 K": 0.0012}}, "undoped_carriers_of_each_sign_per_cm3": {"600 K": 590000000000000.0, "900 K": 4.6e+16}, "fermi_level_above_the_conduction_band_bottom_eV": {"300 K": [-0.04, 0.03, 0.19, null], "600 K": [-0.14, -0.02, 0.17, null], "900 K": [-0.27, -0.09, 0.15, null]}, "conductivity_mass_in_electron_masses": {"300 K": [0.29, 0.3, 0.37, null], "600 K": [0.33, 0.33, 0.39, null], "900 K": [0.37, 0.37, 0.42, null]}, "seebeck_mass_in_electron_masses": {"300 K": [0.35, 0.36, 0.39, null], "600 K": [0.37, 0.37, 0.4, null], "900 K": [0.39, 0.39, 0.41, null]}, "highest_power_factor_over_relaxation_time_1e10_W_per_m_K2_s": {"300 K": 3.0, "600 K": 8.1, "900 K": 14}, "doping_at_that_power_factor_per_cm3": {"300 K": 2e+19, "600 K": 6e+19, "900 K": 1e+20}, "seebeck_coefficient_at_that_power_factor_microvolt_per_K": {"300 K": -133, "600 K": -136, "900 K": -146}, "gap_of_these_bands_eV": 1.09}, "ground_state": {"method": "r²SCAN+rVV10", "program": "dft", "energy_above_hull_meV_per_atom": 0, "magnetic_order": "none"}, "notes_on_the_results": {"notes": ["The bands are r²SCAN's, corrected by a fit to HSE06's own levels at 42 k-points. Near the edges the fit misses a point that is left out of it by about 2 meV, on average.", "The bands have a gap of 1.09 eV, against a gap of 0.75 eV in r²SCAN with spin–orbit coupling.", "Within 0.3 eV of their bottom, the conduction bands have minima at the zone-boundary point k = (0, 0, 1) (one valley). Here k is in the reciprocal axes of the conventional cell. Valleys with a barrier of under 15 meV between them count as one. Where two bands cross, the interpolation can make the crossing look like a valley.", "The sums count the calculated bands' states within 1.2 eV of the band edges, with BoltzTraP2's limit on the Fermi function's argument (fd._FD_XMAX) set to 60. For the second set, our script finds the mean squared velocity at each energy in bins of 0.005 meV, on up to eight randomly shifted k-meshes.", "BoltzTraP2 interpolated the bands from 175 k-points that symmetry leaves distinct, and misses further points near the edges by about 2 meV. The crystal's lattice planes lie up to 8.3 Å apart, so each k-point near a band edge was put on a line of 12 across the zone, at right angles to those planes. As a check, the sums were repeated with lines of half as many, and with a Fourier series that is smoother from one line to the next, each time with other random shifts. That changes the given tables of Seebeck coefficients and conductivities by 4% or less, with a coefficient's size taken as at least 86 μV/K and at most 500.", "The undoped values hang on the gap, and the coefficient above all on the assumption that electrons and holes have the same relaxation time. At 600 and 900 K they hold only for a perfect crystal, since a real one's defects can outnumber so few carriers. At 300 K so few carriers cross the gap that they aren't given.", "A null Seebeck coefficient at one doping is where the Fermi level would lie over 0.5 eV beyond the gap, which wasn't calculated.", "The remaining notes are on the crystal's structure and ground state.", "At its size, the gap in r²SCAN+rVV10 is typically 20 to 40% too narrow, by our tests, and can be under half the real one."]}, "run_times": {"this_property": ["r²SCAN single point, 2 runs (7 atoms): 8 s (75 k-points) and 11 s (243 k-points) on 4 vCPUs (AMD EPYC).", "r²SCAN single point with band energies, 2 runs (7 atoms, 147 k-points): 8 s (bands at 3 k-points) and 16 s (bands at 88 k-points) on 4 vCPUs (AMD EPYC).", "r²SCAN+SOC single point with band energies, 3 runs (7 atoms, 100 k-points): from 7 s to 13 s (both of those: bands at 30 k-points) on 16 vCPUs (Intel Xeon), summing to 32 s.", "r²SCAN+SOC single point with band energies (7 atoms, 100 k-points, bands at 12 k-points): 16 s on 4 vCPUs (Intel Xeon).", "Gaussian-process model of a hybrid's correction to the bands, 3 runs: 1 to 2 s each on 4 vCPUs (AMD EPYC), summing to 4 s.", "HSE06+SOC single point with band energies, 2 runs (7 atoms, 75 k-points, light settings): 88 s (bands at 18 k-points) and 94 s (bands at 12 k-points) on 16 vCPUs (Intel Xeon).", "r²SCAN+SOC single point with band energies (7 atoms, 100 k-points, bands at 102 k-points): 9 s on 16 vCPUs (AMD EPYC).", "BoltzTraP2, band interpolation and Boltzmann transport, 3 runs (7 atoms, 7 bands): from 12 s (175 irreducible k-points) to 15 s (125 irreducible k-points) on 4 vCPUs (AMD EPYC), summing to 40 s.", "BoltzTraP2, band interpolation and search for valleys (7 atoms, 7 bands, 79 irreducible k-points): 3 s on 4 vCPUs (AMD EPYC).", "Together these used 67 vCPU-minutes."]}}